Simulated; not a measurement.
{"series": "SiH3Br*, on the clean faces of conductors", "what_changes": "the face", "about": "These values are gathered from the members' own records, and the series may have further members that aren't given here. A pair of members is compared in the methods that have both. The methods disagree on it if two put it in opposite orders, each by more than any stated margin, and it's otherwise too close to tell if one is within that margin. Signs are counted likewise. A percentage is null where the mean size is within the margin. Agreement between methods doesn't show that they're right.", "quantities": [{"quantity": "the energy of SiH3Br(g) → SiH3Br*, in eV", "methods_and_checks": ["Plane-wave PAW DFT. rev-vdW-DF2 made the structures and vibrations, from starts that learned potentials proposed, and r²SCAN+rVV10, optB88-vdW and RPBE are single points on those structures. optB88-vdW is close kin to rev-vdW-DF2, so their agreement shows little, and RPBE has no dispersion, so it binds large fragments too weakly. A star marks what is adsorbed. Each fragment is alone in its cell on a clean face, where a film that grows is crowded and rough. Energies are electronic, with no zero-point energy unless they say so. Against 9 binding energies of H, O and small molecules on Ru, Rh and Ir, derived from measurements, the mean absolute error was 0.33 eV (29% of the mean size) in rev-vdW-DF2, 0.49 (43%) in r²SCAN+rVV10, 0.33 (29%) in optB88-vdW and 0.29 (25%) in RPBE. In rev-vdW-DF2, all of them were too strong. RPBE's error is mostly that of NH₃ and two alkanes, which it binds too weakly or not at all. In rev-vdW-DF2, 7 differences between them of over 0.2 eV (0.61 on average) were 25% off, and 100% had the right sign. So rev-vdW-DF2 missed our pass mark (0.2 eV and 25%, with differences under 50% off and 85% right in sign). Trends between faces are barely tested. No measured case had a halogen, a precursor or a large ligand, or was on Mo or a compound."], "members": [{"member": "C49-TiSi₂(021)", "note": "In DFT 3 of its 5 starts didn't stay whole, and the lowest of those became SiH3* + Br*, so this minimum may be a high and short-lived one, whose energy is no guide to how strongly the face binds it.", "rev-vdW-DF2": -0.34, "r²SCAN+rVV10": -0.32, "optB88-vdW": -0.34, "RPBE": 0.33}, {"member": "C54-TiSi₂(111)", "note": "It has a pose 0.31 eV lower in rev-vdW-DF2 that counts as broken, though its Si–H distance is only 2.02 Å, so its energy depends on where a bond is taken to end. In DFT 2 of its 5 starts didn't stay whole, and the lowest of those became SiH2* + Br* + H*, so this minimum may be a high and short-lived one, whose energy is no guide to how strongly the face binds it.", "rev-vdW-DF2": -0.32, "r²SCAN+rVV10": -0.32, "optB88-vdW": -0.39, "RPBE": 0.15}, {"member": "C54-TiSi₂(131)", "note": "In DFT 1 of its 4 starts didn't stay whole, and the lowest of those became SiH3* + Br*, so this minimum may be a high and short-lived one, whose energy is no guide to how strongly the face binds it.", "rev-vdW-DF2": -1.68, "r²SCAN+rVV10": -1.71, "optB88-vdW": -1.62, "RPBE": -0.77}, {"member": "HfSi(210)", "note": "In DFT 1 of its 5 starts didn't stay whole, and the lowest of those became SiH3* + Br*, so this minimum may be a high and short-lived one, whose energy is no guide to how strongly the face binds it.", "rev-vdW-DF2": -1.76, "r²SCAN+rVV10": -1.85, "optB88-vdW": -1.67, "RPBE": -0.82}, {"member": "Mo(110)", "note": "In DFT 4 of its 5 starts didn't stay whole, and the lowest of those became SiH2* + Br* + H*, so this minimum may be a high and short-lived one, whose energy is no guide to how strongly the face binds it.", "rev-vdW-DF2": -2.55, "r²SCAN+rVV10": -2.87, "optB88-vdW": -2.37, "RPBE": -1.83}, {"member": "Mo(111)", "rev-vdW-DF2": -2.08, "r²SCAN+rVV10": -2.33, "optB88-vdW": -2.01, "RPBE": -1.27}, {"member": "Mo₃Si(110)", "note": "In DFT 1 of its 3 starts didn't stay whole, and the lowest of those became SiH2Br* + H*, so this minimum may be a high and short-lived one, whose energy is no guide to how strongly the face binds it.", "rev-vdW-DF2": -1.63, "r²SCAN+rVV10": -1.75, "optB88-vdW": -1.5, "RPBE": -0.92}, {"member": "Mo₅Si₃(110)", "rev-vdW-DF2": -1.35, "r²SCAN+rVV10": -1.48, "optB88-vdW": -1.24, "RPBE": -0.55}, {"member": "NbSi₂(10-12)", "rev-vdW-DF2": -1.01, "r²SCAN+rVV10": -1.03, "optB88-vdW": -0.85, "RPBE": -0.23}, {"member": "ScSi(010)", "note": "In DFT 3 of its 5 starts didn't stay whole, and the lowest of those became SiH3* + Br*, so this minimum may be a high and short-lived one, whose energy is no guide to how strongly the face binds it.", "rev-vdW-DF2": -1.71, "r²SCAN+rVV10": -1.76, "optB88-vdW": -1.74, "RPBE": -0.94}, {"member": "TaSi₂(10-12)", "rev-vdW-DF2": -0.36, "r²SCAN+rVV10": -0.35, "optB88-vdW": -0.42, "RPBE": 0.15}, {"member": "TiSi(210)", "rev-vdW-DF2": -1.61, "r²SCAN+rVV10": -1.63, "optB88-vdW": -1.5, "RPBE": -0.64}, {"member": "W(110)", "note": "In DFT 2 of its 3 starts didn't stay whole, and the lowest of those became SiH2* + Br* + H*, so this minimum may be a high and short-lived one, whose energy is no guide to how strongly the face binds it.", "rev-vdW-DF2": -2.77, "r²SCAN+rVV10": -3.25, "optB88-vdW": -2.55, "RPBE": -2.08}, {"member": "ZrSi₂(021)", "rev-vdW-DF2": -0.53, "r²SCAN+rVV10": -0.53, "optB88-vdW": -0.55, "RPBE": 0.06}, {"member": "hexagonal MoSi₂(10-11)", "rev-vdW-DF2": -0.4, "r²SCAN+rVV10": -0.39, "optB88-vdW": -0.47, "RPBE": 0.16}, {"member": "tetragonal MoSi₂(110)", "rev-vdW-DF2": -1.79, "r²SCAN+rVV10": -1.8, "optB88-vdW": -1.7, "RPBE": -0.87}, {"member": "tetragonal MoSi₂(112)", "rev-vdW-DF2": -0.4, "r²SCAN+rVV10": -0.41, "optB88-vdW": -0.46, "RPBE": 0.13}, {"member": "tetragonal WSi₂(112)", "rev-vdW-DF2": -0.4, "r²SCAN+rVV10": -0.42, "optB88-vdW": -0.45, "RPBE": 0.15}], "agreement": {"margin": 0.05, "all methods but RPBE": {"on_each_member's_sign": {"agree": 18, "disagree": 0}, "on_each_pair's_order": {"agree": 135, "disagree": 1, "too_close_to_tell": 17}}, "all methods": {"on_each_member's_sign": {"agree": 11, "disagree": 7}, "on_each_pair's_order": {"agree": 131, "disagree": 4, "too_close_to_tell": 18}}, "r²SCAN+rVV10 against rev-vdW-DF2": {"on_each_member's_sign": {"agree": 18, "disagree": 0}, "on_each_pair's_order": {"agree": 136, "disagree": 0, "too_close_to_tell": 17}, "mean_difference": -0.0839, "mean_absolute_difference_as_percent_of_the_mean_size": 7.0, "mean_absolute_difference_in_changes_between_members_as_percent_of_their_mean_size": 14.2}, "optB88-vdW against rev-vdW-DF2": {"on_each_member's_sign": {"agree": 18, "disagree": 0}, "on_each_pair's_order": {"agree": 137, "disagree": 0, "too_close_to_tell": 16}, "mean_difference": 0.0478, "mean_absolute_difference_as_percent_of_the_mean_size": 7.0, "mean_absolute_difference_in_changes_between_members_as_percent_of_their_mean_size": 11.9}, "RPBE against rev-vdW-DF2": {"on_each_member's_sign": {"agree": 11, "disagree": 7}, "on_each_pair's_order": {"agree": 131, "disagree": 2, "too_close_to_tell": 20}, "mean_difference": 0.717, "mean_absolute_difference_as_percent_of_the_mean_size": 56.9, "mean_absolute_difference_in_changes_between_members_as_percent_of_their_mean_size": 20.1}}}]}